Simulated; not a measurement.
{"formula": "La2Rh2Zn", "space_group": "C2/c", "property": "relaxed structure and formation energy", "method": {"name": "r²SCAN", "program": "dft", "known_error": "On alloys and other crystals with few anions or none in our tests, it missed measured formation enthalpies by 0.05 eV per atom and volumes by 1.5% on average. Its competing phases and elements may have used any of our builds. Put on one zero, their energies agreed within 0.13 meV per atom in nine of ten, but about one magnetic run in fifty ended in another state."}, "notes": ["A learned potential took the relaxation's first steps, and DFT finished it. No distortion of lower symmetry was looked for, except any that an order of spins or orbitals brings, so the crystal may be unstable against one.", "The hull is built from a list of measured and predicted phases of these elements, in the same method. Most of those were relaxed by a learned potential and then loosely by DFT, which in a few left the potential's cell as it was.", "In our tests the cohesive energies of 22 transition metals missed by 0.4 eV per atom on average, and a compound carries its elements' errors in proportion.", "The states at the Fermi level are averaged over about 0.1 eV.", "The formation energy is relative to double hcp La, fcc Rh and hcp Zn."], "values": {"formation_energy_eV_per_atom": -0.725, "energy_above_hull_meV_per_atom": 22, "cohesive_energy_eV_per_atom": 4.77, "band_gap_eV": 0.0, "states_at_fermi_level_per_eV_per_atom": 0.51, "unenhanced_sommerfeld_coefficient_mJ_per_K2_per_mol_of_atoms": 1.21, "density_g_per_cm3": 8.29, "volume_Å3_per_atom": 22.0, "magnetic_order": "none", "dimensions_of_bonding": 3, "is_polar": false, "nearest_neighbours_Å": {"Rh–Zn": 2.61, "La–Rh": 2.88}, "neighbours": {"La": "6 Rh at 2.88 to 3.47 Å, 4 Zn at 3.27 to 3.52 Å and 5 La at 3.55 to 3.87 Å", "Rh": "2 Zn at 2.61 and 2.68 Å, 2 Rh at 2.83 and 3.06 Å and 6 La at 2.88 to 3.47 Å", "Zn": "4 Rh (2 at 2.61 and 2 at 2.68 Å) and 8 La at 3.27 to 3.52 Å [distorted icosahedron]"}, "lowest_mixture_of_other_formulas": [{"formula": "LaRhZn", "space_group": "Pnma", "share_of_atoms": 0.6, "formation_energy_eV_per_atom": -0.704, "structure_is_from": "the Materials Project"}, {"formula": "LaRh", "space_group": "P6_3/mmc", "share_of_atoms": 0.4, "formation_energy_eV_per_atom": -0.812, "structure_is_from": "Alexandria"}], "energy_above_that_mixture_meV_per_atom": 22}, "structure": {"cell": {"a": 10.23, "b": 5.573, "c": 8.162, "beta": 108.97}, "sites": [["La", "8f", 0.1472, 0.152, 0.1501], ["Rh", "8f", 0.1311, 0.3526, 0.5243], ["Zn", "4e", 0, 0.625, 0.25]], "relaxed_in": "r²SCAN", "before_relaxation": {"source": "a calculated one from the Alexandria database", "space_group": "C2/c", "cell": {"a": 10.276, "b": 5.605, "c": 8.169, "beta": 108.46}, "sites": [["La", "8f", 0.1469, 0.1512, 0.1499], ["Rh", "8f", 0.1318, 0.3538, 0.5215], ["Zn", "4e", 0, 0.6326, 0.25]]}}, "notes_on_the_results": {"notes": ["Another structure of this formula, one from Alexandria in space group Immm, lies 8 meV per atom above the crystal.", "The relaxed crystal is itself among the listed phases, one from Alexandria.", "No lower state came from starting with parallel or opposed spins."]}, "run_times": {"relaxation_and_ground_state": ["The learned potential PET-MAD, first guess at the structure, which DFT may not use (10 atoms): 17 s on 4 vCPUs (AMD EPYC).", "r²SCAN single point, 2 runs (10 atoms): 16 s (192 k-points, light settings) and 22 s (48 k-points, spin-polarised) on 4 vCPUs (AMD EPYC).", "r²SCAN single point, 9 runs: from 12 s (10 atoms, 192 k-points, spin-polarised, light settings) to 25 s (20 atoms, 96 k-points, spin-polarised, light settings) on 16 vCPUs (AMD EPYC), summing to 2.5 min.", "r²SCAN relaxation (10 atoms, 192 k-points, 6 steps): 11 s on 16 vCPUs (AMD EPYC).", "r²SCAN single point with band energies (10 atoms, 200 k-points, bands at 297 k-points): 26 s on 16 vCPUs (AMD EPYC).", "Together these used 53 vCPU-minutes."]}}